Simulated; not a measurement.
{"formula": "AlGeF5", "space_group": "Immm", "property": "band gap under pressure", "method": {"name": "r²SCAN, from cells of slightly less and more volume with the shape and atoms relaxed, at 0 K", "program": "dft", "known_error": "In our tests of r²SCAN on nine mostly stiff crystals without moments, the gap's dE/d ln V was on average 1.0 eV from the measured one and its dE/dP 7 meV per GPa, though a soft crystal's error per GPa can be many times that."}, "notes": ["The remaining notes are on the crystal's structure and ground state.", "The gap of a halide in r²SCAN is typically 25 to 35% too narrow, by our tests."], "caution": "Some of these results are doubtful; see the notes after them.", "structure": {"cell": {"a": 3.664, "b": 6.493, "c": 7.826}, "sites": [["Al", "2a", 0, 0, 0], ["Ge", "2c", 0.5, 0.5, 0], ["F", "2b", 0, 0.5, 0.5], ["F", "4g", 0, 0.2807, 0], ["F", "4i", 0, 0, 0.2274]], "relaxed_in": "r²SCAN", "starting_structure": "a calculated one from the Alexandria database"}, "values": {"gap_slope_with_pressure_meV_per_GPa": -51.7, "gap_slope_with_log_volume_eV": 4.65, "least_direct_gap_slope_with_log_volume_eV": 2.4, "hydrostatic_bulk_modulus_GPa": 89.9}, "ground_state": {"method": "r²SCAN", "program": "dft", "energy_above_hull_meV_per_atom": 133, "band_gap_eV": 4.18, "magnetic_order": "none"}, "notes_on_the_results": {"notes": ["With 2% less and more volume (steps of 0.02 in ln V), and the shape and atoms relaxed, the pressure changes by +1.87 and −1.72 GPa, which is a bulk modulus of 89.9 GPa. Each 1% of volume changes a by 0.19%, b by 0.56% and c by 0.25%.", "The r²SCAN gap changes by −96 meV when squeezed and by +90 meV when stretched, so dE/d ln V is 4.65 eV and dE/dP is −51.7 meV per GPa.", "The least direct gap changes by −50 meV when squeezed and by +46 meV when stretched, so its dE/d ln V is 2.40 eV and its dE/dP is −26.7 meV per GPa.", "Its elastic constants didn't settle whether the structure is mechanically stable, and these results are for it with its symmetry kept."]}, "run_times": {"this_property": ["r²SCAN relaxation in a fixed cell, 6 runs (7 atoms, 432 k-points): from 4 s (1 step) to 7 s (2 steps) on 16 vCPUs, summing to 31 s.", "r²SCAN single point with band energies, 3 runs (7 atoms, bands at 53 k-points): from 7 s to 9 s (both of those: 135 k-points) on 4 vCPUs (Intel Xeon), summing to 24 s.", "Together these used 9.9 vCPU-minutes."]}}